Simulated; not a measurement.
{"formula": "MgSiO3", "space_group": "R-3", "property": "the elastic constants, and the bulk, shear and Young's moduli", "method": {"name": "small strains, starting from the crystal as relaxed in r²SCAN+D3", "program": "our DFT code", "run_in": "r²SCAN+D3", "as_run": ["Our DFT code strained the relaxed crystal, in r²SCAN+D3."], "in_general": "The cell is strained slightly along each independent direction, its atoms are relaxed, and the elastic constants are read from the stresses, in the ground state's own method and magnetic order. The moduli are Hill's means for a dense polycrystal at 0 K. They say how a perfect crystal gives at first, and nothing of when it yields or breaks. Our DFT code, VASP or ABINIT gives the forces and stresses, and our own scripts fit the constants to them. Outside our DFT code they also relax the atoms, and they correct VASP's stress for its cutoff."}, "notes": ["Our DFT code strained the relaxed crystal, in r²SCAN+D3."], "structure": {"cell": {"a": 4.717, "c": 13.5}, "sites": [["Mg", "6c", 0, 0, 0.1406], ["Si", "6c", 0, 0, 0.3423], ["O", "18f", 0.0112, 0.3804, 0.9262]], "relaxed_in": "r²SCAN+D3", "starting_structure": "a calculated one from the Materials Project"}, "values": {"bulk_modulus_in_GPa": 218, "shear_modulus_in_GPa": 138, "Young's_modulus_in_GPa": 342}, "notes_on_the_results": {"notes": ["Elastic constants in GPa (atoms relaxed under strains of about 1%, x along a and y in the plane of a and b): C₁₁ = 474, C₁₂ = 155, C₁₃ = 85.1, C₃₃ = 386, C₄₄ = 114, C₁₄ = 16.7, C₁₅ = 29.2.", "A polycrystal, by Hill's mean: bulk modulus 218 GPa, shear modulus 138 GPa, Young's modulus 342 GPa, Poisson's ratio 0.24."]}, "run_times": {"this_calculation": ["Our DFT code, r²SCAN+D3 relaxation in a fixed cell for the elastic constants, 4 runs (10 atoms, 6×6×6 k-mesh, 5 steps): 10 to 14 s each on 16 vCPUs (AMD EPYC), summing to 47 s."]}}